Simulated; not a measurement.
{"formula": "MnSn2TaO8", "space_group": "Cmmm", "property": "phonon spectrum", "method": {"name": "harmonic phonons by finite displacements in r²SCAN+U", "program": "Our DFT code for the forces and phonopy 4.13 for the interpolation, with our own scripts for the force constants and sums", "known_error": "In our tests of r²SCAN, 11 of 136 crystals with a measured structure had an imaginary mode, and in 7 crystals whose lowest mode was at 20i to 73i cm⁻¹, VASP's lay within 9 cm⁻¹ of it."}, "notes": ["The force constants are from frozen waves at 8 distinct wavevectors, on a superlattice that is at least 9 Å across.", "Its magnetic state has less symmetry than its space group, as has any distortion that comes with it, which can split modes, and where it makes two kinds of one named point, the softer is listed.", "The LO–TO splitting is from Born charges and ε∞ found by perturbation theory in our DFT code with PBEsol+U, on the crystal as relaxed in PBEsol+U, with a U of 3.9 eV on Mn, so the longitudinal modes and the highest frequency are less sure than the rest.", "The zone's boundary is listed only where a wave doubles the cell.", "The dispersion's lines are in the reciprocal axes of the conventional cell, and run from Γ up to the wave that doubles the primitive cell. A point with * is interpolated, which is least sure for the lowest branches, and can make a real mode imaginary. At ζ = 0 the longitudinal modes have their shift for that direction. On a superlattice under 10 Å across, a low mode with * can be off by half or more, as one was in our test of HfVGe. The moments make some equivalent directions unlike. Each line is only one of those, and its indices don't say which.", "A negative frequency is an imaginary one.", "Wavevectors q are in the reciprocal axes of the conventional cell.", "The values leave out spin–orbit coupling.", "The remaining notes are on the crystal's structure and ground state.", "In our tests on oxides, the gap in r²SCAN with a U missed measured ones by 0.5 eV on average, and was about as often too wide as too narrow.", "r²SCAN+U can choose the wrong magnetic order, or give one to a crystal that really has none."], "caution": "Some of these results are doubtful; see the notes after them.", "values": {"has_imaginary_modes": true, "most_imaginary_frequency_cm-1": -293, "most_imaginary_at": "q = (1, 0, 1/2)", "highest_frequency_cm-1": 848, "optical_frequencies_at_gamma_cm-1": [-243, 117, 127, 135, 152, 197, 206, 246, 252, 265, 282, 286, 297, 300, 301, 305, 325, 331, 408, 410, 473, 498, 525, 540, 552, 560, 561, 561, 619, 666, 673, 695, 844], "frequencies_at_zone_boundary_cm-1": {"q = (1, 0, 1/2)": [-293, 88, 91, 110, 130, 174, 197, 205, 227, 230, 230, 236, 245, 269, 271, 286, 297, 305, 333, 360, 389, 419, 424, 453, 479, 498, 531, 542, 544, 547, 551, 629, 673, 725, 762, 837], "q = (1/2, 1/2, 0)": [-253, 84, 109, 125, 131, 148, 158, 164, 167, 204, 213, 252, 256, 271, 275, 275, 293, 320, 333, 356, 365, 390, 417, 472, 502, 510, 525, 533, 561, 634, 645, 648, 664, 680, 785, 831], "q = (1/2, 1/2, 1/2)": [-222, 103, 129, 144, 158, 164, 166, 168, 170, 224, 232, 239, 243, 262, 263, 294, 294, 301, 326, 355, 358, 391, 453, 459, 490, 506, 526, 542, 601, 612, 637, 641, 652, 730, 755, 823], "q = (0, 0, 1/2)": [-219, 81, 109, 110, 130, 154, 177, 201, 217, 224, 227, 230, 232, 256, 268, 269, 275, 283, 323, 355, 396, 396, 500, 505, 514, 517, 523, 546, 555, 560, 627, 634, 681, 681, 738, 842], "q = (1, 0, 0)": [-217, 68, 77, 102, 109, 115, 125, 186, 208, 212, 240, 245, 261, 265, 273, 282, 307, 310, 311, 342, 355, 407, 456, 475, 476, 492, 497, 528, 549, 571, 574, 616, 685, 692, 780, 840]}, "dispersion_cm-1": {"(ζ, 0, 0)": {"ζ = 0": [-243, 0, 0, 0, 117, 127, 135, 152, 197, 210, 252, 265, 282, 286, 294, 297, 300, 301, 305, 331, 358, 408, 410, 473, 516, 525, 540, 552, 560, 561, 619, 666, 673, 695, 757, 844], "ζ = 1/2*": [-231, 70, 89, 118, 126, 132, 151, 172, 185, 205, 228, 246, 262, 271, 285, 285, 288, 307, 333, 340, 377, 389, 440, 468, 492, 517, 522, 569, 572, 616, 618, 628, 678, 687, 789, 822], "ζ = 1": [-217, 68, 77, 102, 109, 115, 125, 186, 208, 212, 240, 245, 261, 265, 273, 282, 307, 310, 311, 342, 355, 407, 456, 475, 476, 492, 497, 528, 549, 571, 574, 616, 685, 692, 780, 840]}, "(0, ζ, 0)": {"ζ = 0": [-243, 0, 0, 0, 123, 127, 135, 152, 197, 206, 246, 260, 277, 286, 297, 300, 301, 305, 325, 331, 350, 408, 411, 473, 498, 525, 540, 552, 561, 561, 619, 666, 673, 695, 735, 844], "ζ = 5/12*": [-253, 49, 80, 114, 116, 124, 143, 170, 170, 214, 221, 258, 266, 272, 279, 300, 303, 316, 325, 341, 354, 404, 406, 474, 498, 515, 526, 528, 557, 560, 604, 646, 668, 696, 774, 848], "ζ = 1/2*": [-252, 56, 83, 113, 116, 119, 164, 168, 183, 203, 218, 259, 263, 268, 275, 297, 304, 318, 323, 339, 357, 403, 410, 474, 498, 508, 524, 525, 555, 563, 591, 643, 672, 697, 778, 848], "ζ = 1": [-217, 68, 77, 102, 109, 115, 125, 186, 208, 212, 240, 245, 261, 265, 273, 282, 307, 310, 311, 342, 355, 407, 456, 475, 476, 492, 497, 528, 549, 571, 574, 616, 685, 692, 780, 840]}, "(0, 0, ζ)": {"ζ = 0": [-243, 0, 0, 0, 117, 127, 135, 154, 197, 206, 246, 252, 265, 282, 286, 297, 300, 301, 305, 325, 408, 410, 471, 473, 498, 540, 552, 556, 560, 561, 618, 619, 666, 695, 720, 844], "ζ = 1/4*": [-230, 50, 68, 97, 125, 131, 144, 179, 201, 220, 242, 243, 249, 266, 274, 282, 290, 293, 324, 335, 403, 403, 484, 487, 500, 532, 543, 552, 556, 561, 623, 626, 671, 689, 730, 843], "ζ = 1/2": [-219, 81, 109, 110, 130, 154, 177, 201, 217, 224, 227, 230, 232, 256, 268, 269, 275, 283, 323, 355, 396, 396, 500, 505, 514, 517, 523, 546, 555, 560, 627, 634, 681, 681, 738, 842]}}, "density_of_states": {"bin_width_cm-1": 50, "percent_of_modes": [0, 3, 10, 9, 8, 14, 8, 5, 4, 6, 8, 6, 6, 4, 2, 2, 3], "percent_imaginary": 2.8}, "mean_frequency_cm-1": null, "zero_point_energy_meV_per_atom": null, "vibrational_entropy_J_per_K_mol_atoms": null, "isochoric_heat_capacity_J_per_K_mol_atoms": null}, "structure": {"cell": {"a": 6.568, "b": 6.686, "c": 6.328}, "sites": [["Mn", "2a", 0, 0, 0], ["Sn", "4l", 0, 0.5, 0.2468], ["Ta", "2d", 0, 0, 0.5], ["O", "4g", 0.2942, 0, 0], ["O", "4h", 0.3019, 0, 0.5], ["O", "8n", 0, 0.1937, 0.2633]], "relaxed_in": "r²SCAN+U (U = 1.7 eV on Mn)", "starting_structure": "a calculated one from the Alexandria database"}, "ground_state": {"method": "r²SCAN+U", "program": "our DFT code", "energy_above_hull_meV_per_atom": 32, "magnetic_order": "antiferromagnetic"}, "notes_on_the_results": {"notes": ["There are imaginary modes at 8 of the 8 wavevectors that were calculated. The lowest calculated mode is 293i cm⁻¹ at q = (1, 0, 1/2). It has 94% of its kinetic energy on O. O moves furthest. So the crystal, as calculated, would distort at 0 K.", "The optical frequencies at Γ are without the shift of the longitudinal modes, which takes none above the highest.", "The sums over the modes don't count as values, since they need every mode to be real. With every imaginary mode, which is 2.8% of all, taken as a real one of the same size, the sums over the zone give a mean frequency of 376 cm⁻¹, a zero-point energy of 69.9 meV per atom, and at 298 K an entropy of 17.9 and a heat capacity of 18.7 J/(K·mol of atoms). The lowest gap in the spectrum runs from 790 to 815 cm⁻¹.", "The forces are those of its calculated antiferromagnetic order at 0 K."]}, "run_times": {"this_property": ["Our DFT code, r²SCAN+U single point, 102 runs (spin-polarised): from 36 s (24 atoms, 240 k-points) to 4.6 min (48 atoms, 120 k-points) on 16 vCPUs (AMD EPYC), summing to 4.3 h.", "Our DFT code, PBEsol+U single point, 4 runs (24 atoms, spin-polarised): from 11 s (16 k-points, light settings) to 22 s (32 k-points) on 4 vCPUs (AMD EPYC), summing to 65 s.", "Our DFT code, PBEsol+U single point (24 atoms, 128 k-points, spin-polarised): 20 s on 16 vCPUs (AMD EPYC).", "Our DFT code, PBEsol+U search for the lowest filling of the orbitals, 2 runs (24 atoms, 12 k-points, spin-polarised, light settings): 12 to 21 s each on 4 vCPUs (AMD EPYC).", "Our DFT code, PBEsol+U relaxation (24 atoms, 72 k-points, spin-polarised, 5 steps): 22 s on 16 vCPUs (AMD EPYC).", "Our DFT code, PBEsol+U single point with band energies, 2 runs (24 atoms, 128 k-points, spin-polarised): 17 s (bands at 20 k-points) and 40 s (bands at 132 k-points) on 16 vCPUs (AMD EPYC).", "Our DFT code, PBEsol+U DFPT permittivity and Born charges with their ground state (24 atoms, 96 k-points, further k-points of its own for the field's response, spin-polarised): 83 s on 16 vCPUs (AMD EPYC).", "phonopy, phonon spectrum and thermal properties from given force constants (12 atoms): 4 s on 4 vCPUs (AMD EPYC).", "phonopy, phonon density of states from given force constants (12 atoms): 2 s on 4 vCPUs (AMD EPYC).", "phonopy, phonon dispersion from given force constants (12 atoms): 1 s on 4 vCPUs (AMD EPYC).", "Together these used 69 vCPU-hours."]}}